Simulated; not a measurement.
{"formula": "Ta2NbCo9", "space_group": "R-3m", "property": "magnetocrystalline anisotropy and orbital moments", "method": {"name": "r²SCAN with spin–orbit coupling, in the projected form, by second variation, summed by tetrahedra, without the spins' canting", "program": "dft", "known_error": "On 20 ferromagnetic metals in our tests, given their measured structures and orders, it had the measured easy direction for 16 and the anisotropy constant within a factor of two for 10, but another order can reverse its sign. r²SCAN has no unique form for spins that can tilt. On 60 random magnets with small cells, in the DFT code but with smearing, older PAW data and coarser k-meshes, the spin–orbit part in its multicollinear form, which we trust less, differed from the projected form's by a median of 21%, and had the other sign for 6."}, "notes": ["The anisotropy field is 2K/M, the magnetic hardness is √(K/μ₀M²), and the bound on the energy product is for a coercivity as large as that field.", "With so heavy an element, second variation can be a third off a self-consistent result.", "The anisotropy is for 0 K, and includes the dipolar energy. We haven't tested the orbital moments against measurements.", "An element's sites are numbered as they come in the structure.", "The remaining notes are on the crystal's structure and ground state.", "r²SCAN puts the magnetic metals Cr, Fe and Co too low in energy beside many of their compounds, so one that has been made can seem unstable, most of all where that element is among its competing phases.", "r²SCAN can give a metal moments that are too large, or that the real one lacks, and can choose the wrong order."], "structure": {"cell": {"a": 5.131, "c": 18.716}, "sites": [["Ta", "6c", 0, 0, 0.218], ["Nb", "3a", 0, 0, 0], ["Co", "9e", 0.5, 0, 0], ["Co", "18h", 0.1579, 0.8421, 0.5565]], "relaxed_in": "r²SCAN", "starting_structure": "a calculated one from the Open Quantum Materials Database"}, "values": {"anisotropy_constant_MJ_per_m3": 0.35, "anisotropy_energy_meV_per_magnetic_atom": 0.034, "easy_axis": "c", "direction_is_clear_of_the_k_point_error": true, "anisotropy_field_T": 1.9, "magnetic_hardness_parameter": 1.45, "bound_on_the_energy_product_kJ_per_m3": 41, "spin_magnetisation_T": 0.46, "orbital_moments_μB": {"spins along c": {"Ta": -0.015, "Nb": -0.008, "Co1": 0.043, "Co2": 0.036}, "spins along a": {"Ta": -0.012, "Nb": -0.002, "Co1": 0.048, "Co2": 0.029}}}, "ground_state": {"method": "r²SCAN", "program": "dft", "energy_above_hull_meV_per_atom": 28, "magnetic_order": "ferromagnetic"}, "notes_on_the_results": {"notes": ["Spin–orbit coupling is added to the collinear state by second variation. In r²SCAN the spin moments within atomic spheres are Ta −0.27, Nb −0.34, Co1 0.97, Co2 0.80 μB. The magnetic atoms are taken to be those of Co1 and Co2.", "The easy axis is c. Spins at right angles to it, along a, cost 0.0344 meV per magnetic atom more, so K = 0.348 MJ/m³, to within about 0.041 from the k-points and how they are summed.", "In meV per magnetic atom, the energy along a less that along c is made of +0.0254 from spin–orbit coupling in second variation with smearing, +0.0081 from removing the smearing and +0.0008 from the dipolar fields between the atoms (without a sample's shape). Half the change in each element's spin–orbit energy is Ta +0.0183, Nb +0.0019, Co +0.0032. That splits what two elements cause together equally between them, and would add up to the first part if second order were exact.", "Orbital moments are means over a site's atoms, projected on orthogonalised (Löwdin) atomic orbitals, in second variation, and positive where parallel to the atom's spin.", "The dipolar part is summed over the spin density of the run without spin–orbit coupling. It leaves out each atom's field on itself, taking an atom to be all the points that lie nearest to it.", "In its projected form, r²SCAN sees the spin density only along the direction that is being tested, so a tilt of the spins away from that direction has no exchange field. Symmetry lets the spins cant when they lie along some of these directions. The projected form leaves out the energy of that canting, which can exceed the whole anisotropy, and reverse its sign.", "The finest k-mesh has 8,640 points. The directions' energies are summed on it by tetrahedra, which have no smearing but converge more slowly with the k-mesh. The density, the spin and orbital moments and the elements' shares have a Gaussian smearing of 0.1 eV. The PAW data and the cutoff, of 561 eV, are the defaults of the DFT code."]}, "run_times": {"this_property": ["r²SCAN single point (12 atoms, 320 k-points, spin-polarised): 38 s on 4 vCPUs (Intel Xeon).", "NumPy and SciPy, dipolar sum over the spin density: 5 s on 4 vCPUs (Intel Xeon).", "r²SCAN single point with force-theorem magnetic anisotropy, continued from the converged state, 2 runs (12 atoms, 320 k-points, spin-polarised): 6.0 min (2,560-point k-mesh for the non-self-consistent bands) and 16 min (8,640-point k-mesh for the non-self-consistent bands) on 4 vCPUs (Intel Xeon).", "Together these used 93 vCPU-minutes."]}}